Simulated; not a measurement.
{"formula": "NiRuP6", "space_group": "C2/m", "property": "Mössbauer parameters", "of": {"nucleus": "99Ru"}, "method": {"name": "r²SCAN", "program": "dft", "known_error": "In our tests its isomer shifts missed 11 measured ones by 0.06 mm/s on average, of a range of 1.9."}, "notes": ["The parameters are for atoms at rest. Velocities are for the γ ray of 89.4 keV. The coupling is eQVzz, for the excited level's tabulated quadrupole moment Q of +231 mb (Stone, IAEA, INDC(NDS)-0833, 2021).", "The isomer shift is against Ru metal, from the density at the nucleus by a straight line that is fitted to the measured shifts of 11 sites. Four of those are complex ions, which we calculated in salts of our own choice. We haven't compared this nucleus's calculated couplings with measured ones."], "structure": {"cell": {"a": 11.104, "b": 7.934, "c": 7.903, "beta": 134.6}, "sites": [["Ni", "4e", 0.25, 0.25, 0], ["Ru", "4f", 0.25, 0.25, 0.5], ["P", "4i", 0.146, 0, 0.2856], ["P", "4i", 0.1471, 0, 0.0033], ["P", "8j", 0.0017, 0.3581, 0.8545], ["P", "8j", 0.1419, 0.1469, 0.6452]], "relaxed_in": "r²SCAN", "starting_structure": "a calculated one from the Alexandria database"}, "values": {"sites": {"Ru": {"isomer_shift_mm_per_s": -0.11, "quadrupole_coupling_mm_per_s": -0.08, "Vzz_1e21_V_per_m2": -1.09, "asymmetry": 0.09, "Vzz_axis": "at 82° to its shortest bond (to P)"}}}, "ground_state": {"method": "r²SCAN", "program": "dft", "energy_above_hull_meV_per_atom": 31, "magnetic_order": "none"}, "notes_on_the_results": {"notes": ["By Löwdin's projections, Ru's d orbitals hold 7.47 electrons, and dxy + dx²−y² − (dxz + dyz)/2 − dz² is −0.10, with z along the axis of Vzz. These counts move charge from anions to cations, so they compare only between sites with like neighbours, and to about 0.03 electron. A positive imbalance makes Vzz more positive, but uneven p orbitals, which aren't counted, often outweigh it."]}, "run_times": {"this_property": ["r²SCAN single point with electric field gradients, 2 runs (16 atoms): 14 s (392 k-points) and 25 s (768 k-points) on 16 vCPUs (AMD EPYC).", "r²SCAN single point (16 atoms, 392 k-points): 22 s on 16 vCPUs (AMD EPYC).", "Together these used 16 vCPU-minutes."]}}